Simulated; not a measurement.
{"formula": "Zr6GaBi2", "space_group": "P-62m", "property": "phonon-limited electrical resistivity", "method": {"name": "Harmonic phonons and their coupling to the electrons by linear response in PBEsol, with spin–orbit coupling, and then the Boltzmann equation, whose result our own script scales to the converged plasma energy", "program": "dft", "known_error": "In our tests on 16 heavy metals it gave 0.6 to 1.3 times the measured resistivities, and typically 0.85 times."}, "notes": ["The mesh of phonons stands for a supercell 12 Å wide. The electrons' smearing of 0.4 eV, with which the phonons were calculated, can hide a weak charge-density wave. For the sums over the Fermi surface, the phonons and their coupling were interpolated onto a much denser mesh.", "The resistivity that is given without an axis is the inverse of the conductivity's mean over directions, the mean free path is a mean too, and the plasma energy a root mean square.", "In our tests on 19 superconductors, which were without spin–orbit coupling, λ in PBEsol missed the value inferred from experiment by a factor of 1.4 on average.", "It's in PBEsol since we don't run r²SCAN's linear response with spin–orbit coupling."], "caution": "Some of these results are doubtful; see the notes after them.", "values": {"resistivity_300K_microohm_cm": 49, "resistivity_by_axis_300K_microohm_cm": {"a": 110, "c": 23}, "resistivity_rise_300K_percent_per_K": 0.36, "resistivity_77K_microohm_cm": 7.9, "resistivity_of_8nm_wire_along_best_of_three_axes_300K_microohm_cm": 36, "current_weighted_mean_free_path_300K_nm": 8.4, "drude_lifetime_300K_fs": 25, "electronic_thermal_conductivity_by_wiedemann_franz_300K_W_per_m_K": 15, "plasma_energy_eV": 2.0, "plasma_energy_by_axis_eV": {"a": 1.4, "c": 2.9}, "root_mean_square_fermi_speed_1e6_m_per_s": 0.32, "states_of_both_spins_at_fermi_level_per_eV_per_atom": 0.33, "electron_phonon_coupling_lambda": 0.16, "transport_electron_phonon_coupling": 0.17, "phonon_energy_below_which_half_of_the_transport_coupling_lies_meV": 18, "phonon_energy_below_which_half_of_the_resistivity_at_77K_lies_meV": 13}, "structure": {"cell": {"a": 7.709, "c": 3.996}, "sites": [["Zr", "3f", 0.3941, 0, 0], ["Zr", "3g", 0.7613, 0, 0.5], ["Ga", "1a", 0, 0, 0], ["Bi", "2d", "1/3", "2/3", 0.5]], "relaxed_in": "r²SCAN", "starting_structure": "a calculated one from the Open Quantum Materials Database"}, "ground_state": {"method": "r²SCAN", "program": "dft", "energy_above_hull_meV_per_atom": 0, "magnetic_order": "none"}, "notes_on_the_results": {"notes": ["The values aren't for the structure given, but for the one to which it relaxes again in PBEsol without spin–orbit coupling, where its volume is 3.2% smaller.", "In μΩ cm, the resistivity is 1207 times the transport coupling, λ_tr, over the square of the plasma energy in eV, times 0.96 for how fully 300 K excites the phonons, and times 1.02 for the rest: the current favours the states that scatter least, and the bands change within kT of the Fermi level. The rise with temperature and the value at 77 K are by Ziman's formula, which at 77 K lay 10 to 80% above the full Boltzmann equation in our tests.", "The wire is a square one along c, the best of three directions at right angles, whose walls scatter every electron diffusely. Wires in other directions may differ: in our two tests on cubic metals, they gave up to 7% more in NiAl, and about twice as much in ReO₃.", "The mean free path isn't scaled to the converged plasma energy, and its convergence with the mesh for the Fermi surface wasn't checked. With an eighth of the points on the mesh for the Fermi surface, the resistivity comes out within 1%, and the wire's differs by under 1%. The full mesh's density of states is within 3% of the converged one. The phonons' own mesh wasn't refined. At q = (0, 0, 0.5) and q = (0.5, 0, 0.5) in the reciprocal axes of the cell that is given, where a distortion would double the primitive cell, the phonons are merely interpolated, so an instability there could be missed."]}, "run_times": {"this_property": ["PBEsol single point, 2 runs (9 atoms): 9 s (54 k-points) and 19 s (637 k-points) on 4 vCPUs (Intel Xeon).", "PBEsol relaxation (9 atoms, 250 k-points, 7 steps): 37 s on 4 vCPUs (Intel Xeon).", "PBEsol+SOC DFPT electron–phonon coupling with its ground state, Boltzmann resistivity and Eliashberg equations (9 atoms, 324 k-points, 12-point q-mesh, 6,144-point fine k- and q-mesh): 45 min on 60 vCPUs (Intel Xeon).", "Together these used 45 vCPU-hours."]}}